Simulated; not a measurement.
{"formula": "Pb2HgO2Br2", "space_group": "C2/m", "property": "orbital make-up of the electronic states", "method": {"name": "r²SCAN+rVV10, with Löwdin's projections of the states", "program": "our DFT code", "known_error": "In our tests on 61 crystals, our DFT code and VASP agreed within 0.05 eV on a centre and 1 point on a share nine times in ten, but another choice of orbitals often changes a share by 10 to 60% of itself, and typically moves a centre by 0.1 eV, or by 0.3 for an early metal's d and 0.7 for a metal's p."}, "notes": ["Our DFT code projects the states on free atoms' orbitals, made orthogonal by Löwdin's method, and our own script averages over energy, so counts and shares are approximate.", "A shell's centre is the mean energy of the middle 80% of its filled states, over all its element's atoms, and its marks are the means around their 10% and 90% points. Its count includes its share of the bonds, so a formally empty shell has one too.", "What a shell has below the lowest energy that is counted, as in the 2s bands of N, O and F, is left out, so its count can be short.", "Energies are from the valence-band top, and states are counted down to −12 eV, or −17 for Pb 6s and Hg 5d. A shell may have gaps between its marks, so its centre is a mean and needn't be a level. Weight in a distant band can pull a mark far out, and the centre too.", "The shares of the highest filled and the lowest empty state are means over any states that are degenerate with them. Those within 0.3 eV can differ, since a flatter band nearby can outweigh that state.", "The rest of the states lies in shells that aren't named, such as most elements' outer s, or in no orbital, as between the atoms. Most metals' empty p shells aren't projected on, so their neighbours' counts and shares take in part of that weight.", "These states are calculated without spin–orbit coupling, which would split Br 4p, Hg 5d and Pb 6p.", "The remaining notes are on the crystal's structure and ground state.", "The gap in r²SCAN+rVV10 is typically 20 to 30% too narrow, by our tests.", "With spin–orbit coupling a gap in r²SCAN+rVV10 is usually too narrow, so it needn't be nearer the real one than the gap without."], "structure": {"cell": {"a": 11.871, "b": 3.97, "c": 8.17, "beta": 123.29}, "sites": [["Pb", "4i", 0.1831, 0, 0.7655], ["Hg", "2a", 0, 0, 0], ["O", "4i", 0.1917, 0, 0.0608], ["Br", "4i", 0.4278, 0, 0.6585]], "relaxed_in": "r²SCAN+rVV10", "starting_structure": "a calculated one, made by putting other elements into a structure from the Materials Project or the Crystallography Open Database and relaxing it with the learned potential PET-OMat"}, "values": {"filled_shells": {"Pb 6s": {"electrons_per_atom": 1.9, "centre_eV": -6.18, "lower_mark_eV": -7.9, "upper_mark_eV": -0.9}, "Pb 6p": {"electrons_per_atom": 1.0, "centre_eV": -2.93, "lower_mark_eV": -5.2, "upper_mark_eV": -1.2}, "Hg 5d": {"electrons_per_atom": 9.8, "centre_eV": -6.04, "lower_mark_eV": -7.1, "upper_mark_eV": -4.1}, "O 2p": {"electrons_per_atom": 5.0, "centre_eV": -3.0, "lower_mark_eV": -7.0, "upper_mark_eV": -1.0}, "Br 4p": {"electrons_per_atom": 5.5, "centre_eV": -1.87, "lower_mark_eV": -3.9, "upper_mark_eV": -0.8}}, "shares_within_0.3_eV_of_the_valence_band_top_percent": {"O 2p": 38, "Br 4p": 34, "Pb 6s": 17, "Hg 5d": 5, "Pb 6p": 3, "the rest": 2}, "shares_within_0.3_eV_of_the_conduction_band_bottom_percent": {"Pb 6p": 51, "O 2p": 11, "Br 4p": 5, "Hg 5d": 3, "Pb 6s": 1, "the rest": 30}, "shares_of_the_highest_filled_state_percent": {"O 2p": 41, "Br 4p": 32, "Pb 6s": 19, "Hg 5d": 5, "Pb 6p": 2, "the rest": 2}, "shares_of_the_lowest_empty_state_percent": {"Pb 6p": 45, "O 2p": 12, "Hg 5d": 4, "Br 4p": 3, "Pb 6s": 1, "the rest": 36}}, "ground_state": {"method": "r²SCAN+rVV10", "program": "our DFT code", "energy_above_hull_meV_per_atom": 0, "magnetic_order": "none"}, "run_times": {"this_property": ["Our DFT code, r²SCAN+rVV10 single point with density of states (7 atoms, 7×7×7 k-mesh, 16×16×16 k-mesh for the density of states): 26 s on 16 vCPUs (AMD EPYC)."]}}